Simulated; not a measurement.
{"formula": "KLi3GeO4", "space_group": "P-1", "property": "elastic stiffness", "method": {"name": "r²SCAN, from the stresses under strains of about 1% with the atoms relaxed, at 0 K", "program": "dft", "known_error": "In our tests of r²SCAN on semiconductors and insulators without moments, the bulk modulus was typically 6% from the measured one (167 crystals), and the shear modulus 4%, mostly too high (57)."}, "notes": ["The constants are the independent ones, in Voigt's notation, with x along a and y in the plane of a and b.", "The first three moduli are a polycrystal's, as Hill's means of Reuss's and Voigt's bounds, and they give the sound speeds and the Debye temperature. The hydrostatic bulk modulus is a single crystal's, in the limit of zero pressure. The minimum conductivity is Cahill's estimate of what vibrations alone would carry in the same solid fully disordered, at high temperature, and isn't the crystal's.", "An elastically stable crystal can still have unstable vibrations.", "The remaining notes are on the crystal's structure and ground state.", "The gap in r²SCAN is typically 20 to 30% too narrow, by our tests."], "values": {"bulk_modulus_GPa": 68.4, "shear_modulus_GPa": 42.3, "young_modulus_GPa": 105, "poisson_ratio": 0.24, "elastically_stable": true, "elastic_constants_GPa": {"C11": 113, "C12": 42.1, "C13": 43.0, "C22": 124, "C23": 37.9, "C33": 140, "C44": 39.5, "C55": 43.3, "C66": 47.4, "C14": 2.3, "C15": 8.9, "C16": 6.8, "C24": 8.4, "C25": -1.9, "C26": 4.8, "C34": 5.1, "C35": -0.6, "C36": 1.2, "C45": 0.0, "C46": -3.1, "C56": -1.7}, "density_g_per_cm3": 3.19, "hydrostatic_bulk_modulus_GPa": 67.6, "bulk_modulus_bounds_GPa": [67.6, 69.3], "shear_modulus_bounds_GPa": [41.7, 43.0], "universal_anisotropy_index": 0.19, "bulk_over_shear_modulus": 1.62, "young_moduli_along_x_y_z_GPa": [89.1, 103, 119], "linear_compressibilities_along_x_y_z_per_TPa": [5.58, 5.08, 4.13], "longitudinal_sound_speed_km_per_s": 6.26, "transverse_sound_speed_km_per_s": 3.64, "mean_sound_speed_km_per_s": 4.04, "debye_temperature_K": 535, "minimum_lattice_thermal_conductivity_W_per_m_K": 1.5}, "structure": {"cell": {"a": 5.83, "b": 7.447, "c": 9.889, "alpha": 83.47, "beta": 76.48, "gamma": 79.65}, "sites": [["K", "2i", 0.0014, 0.3836, 0.3845], ["K", "2i", 0.0414, 0.1412, 0.128], ["Li", "2i", 0.1897, 0.4485, 0.8969], ["Li", "2i", 0.1959, 0.1755, 0.6465], ["Li", "2i", 0.1889, 0.9439, 0.3958], ["Li", "2i", 0.4305, 0.0478, 0.8761], ["Li", "2i", 0.4645, 0.5744, 0.3714], ["Li", "2i", 0.4763, 0.322, 0.1136], ["Ge", "2i", 0.1655, 0.7061, 0.1484], ["Ge", "2i", 0.4427, 0.7907, 0.6342], ["O", "2i", 0.1401, 0.2038, 0.8491], ["O", "2i", 0.1787, 0.7111, 0.3244], ["O", "2i", 0.19, 0.9352, 0.593], ["O", "2i", 0.1929, 0.4859, 0.0905], ["O", "2i", 0.3482, 0.6093, 0.7573], ["O", "2i", 0.363, 0.8376, 0.0343], ["O", "2i", 0.3813, 0.3265, 0.5093], ["O", "2i", 0.3934, 0.1037, 0.278]], "relaxed_in": "r²SCAN", "starting_structure": "a measured one from the Crystallography Open Database"}, "ground_state": {"method": "r²SCAN", "program": "dft", "energy_above_hull_meV_per_atom": 0, "magnetic_order": "none"}, "run_times": {"this_property": ["r²SCAN relaxation in a fixed cell for the elastic constants, 13 runs (36 atoms, 60 k-points): from 21 s to 46 s (both of those: 5 steps) on 16 vCPUs (AMD EPYC), summing to 6.6 min."]}}